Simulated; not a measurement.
{"formula": "Ba3AuO", "space_group": "C2/m", "property": "orbital make-up of the electronic states", "method": {"name": "r²SCAN+rVV10, with Löwdin's projections of the states", "program": "our DFT code", "known_error": "In our tests on 61 crystals, our DFT code and VASP agreed within 0.05 eV on a centre and 1 point on a share nine times in ten, but another choice of orbitals often changes a share by 10 to 60% of itself, and typically moves a centre by 0.1 eV, or by 0.3 for an early metal's d and 0.7 for a metal's p."}, "notes": ["Our DFT code projects the states on free atoms' orbitals, made orthogonal by Löwdin's method, and our own script averages over energy, so counts and shares are approximate.", "A shell's centre is the mean energy of the middle 80% of its filled states, over all its element's atoms, and its marks are the means around their 10% and 90% points. Its count includes its share of the bonds, so a formally empty shell has one too.", "What a shell has below the lowest energy that is counted, as in the 2s bands of N, O and F, is left out, so its count can be short.", "Energies are from the Fermi level, and states are counted down to −12 eV, or −17 for Ba 5p. A shell may have gaps between its marks, so its centre is a mean and needn't be a level. Weight in a distant band can pull a mark far out, and the centre too.", "Densities of states are of both spins, and are converged to about 5%, except beside narrow peaks and in dips. Those at the Fermi level are averaged over about 0.1 eV, so beside a steep edge they take in its tail.", "The rest of the states lies in shells that aren't named, such as most elements' outer s, or in no orbital, as between the atoms. Most metals' empty p shells aren't projected on, so their neighbours' counts and shares take in part of that weight.", "The empty d shell of Ba is projected on for the shares, and not for the counts.", "The d shell of Ba is wide enough to take in part of the neighbours' states, so its weight at the Fermi level can be too high.", "These states are calculated without spin–orbit coupling, which would split Au 5d and Ba 5p."], "structure": {"cell": {"a": 14.302, "b": 10.666, "c": 4.648, "beta": 90.86}, "sites": [["Ba", "4i", 0.1081, 0, 0.7873], ["Ba", "8j", 0.1192, 0.3118, 0.2208], ["Au", "4i", 0.2775, 0, 0.2583], ["O", "4g", 0, 0.1642, 0]], "relaxed_in": "r²SCAN+rVV10", "starting_structure": "a calculated one from the Alexandria database"}, "values": {"filled_shells": {"Ba 5p": {"electrons_per_atom": 5.9, "centre_eV": -14.2, "lower_mark_eV": -14.6, "upper_mark_eV": -13.6}, "Au 5d": {"electrons_per_atom": 9.8, "centre_eV": -4.5, "lower_mark_eV": -4.7, "upper_mark_eV": -4.3}, "O 2p": {"electrons_per_atom": 5.3, "centre_eV": -3.88, "lower_mark_eV": -4.3, "upper_mark_eV": -3.5}}, "states_at_the_fermi_level_per_eV_per_atom": 0.69, "mean_states_per_eV_per_atom_in_ranges_from_the_fermi_level": {"−1.5 to 0 eV": 0.4, "−0.3 to 0 eV": 0.69, "0 to 0.3 eV": 0.57, "0 to 1.5 eV": 0.92}, "shares_at_the_fermi_level_percent": {"Ba 5d": 67, "O 2p": 2, "Au 5d": 1, "the rest": 30}, "states_at_the_fermi_level_per_eV_per_atom_of_its_element": {"Ba 5d": 0.78, "Au 5d": 0.026, "O 2p": 0.08}}, "ground_state": {"method": "r²SCAN+rVV10", "program": "our DFT code", "energy_above_hull_meV_per_atom": 111, "magnetic_order": "none"}, "notes_on_the_results": {"notes": ["Within 1.5 eV of the Fermi level the density of states, per eV and atom and averaged over about 0.1 eV, is highest (1.59) at +1.35 eV. Unaveraged, it is under 0.002, as in a gap or a very light band, from about −3.27 to −1.42 eV."]}, "run_times": {"this_property": ["Our DFT code, r²SCAN+rVV10 single point with density of states, 2 runs (10 atoms, 128 k-points, 896-point k-mesh for the density of states): 30 to 35 s each on 16 vCPUs (AMD EPYC).", "Of these, the runs added for the analysis of the shells (methods run: r²SCAN+rVV10) used 8.0 vCPU-minutes.", "Of these, the runs added for the analysis of the Fermi level (methods run: r²SCAN+rVV10) used 9.3 vCPU-minutes.", "A calculation may also rest on runs that weren't added for it."]}}